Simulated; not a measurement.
{"formula": "MnNiRhSn", "space_group": "I-4m2", "property": "relaxed structure and formation energy", "method": {"name": "r²SCAN", "program": "dft", "known_error": "On magnetic metals in our tests, it missed measured formation enthalpies by 0.08 eV per atom and volumes by 2% on average. Its competing phases and elements may have used any of our builds. Put on one zero, their energies agreed within 0.13 meV per atom in nine of ten, but about one magnetic run in fifty ended in another state."}, "notes": ["A learned potential took the relaxation's first steps, and DFT finished it. No distortion of lower symmetry was looked for, except any that an order of spins or orbitals brings, so the crystal may be unstable against one.", "The values with spin–orbit coupling rest on a further run, with no atom moved and the spins started along c. All the others leave it out.", "The hull is built from a list of measured and predicted phases of these elements, in the same method. Most of those were relaxed by a learned potential and then loosely by DFT, which in a few left the potential's cell as it was.", "In our tests the cohesive energies of 22 transition metals missed by 0.4 eV per atom on average, and a compound carries its elements' errors in proportion.", "The states at the Fermi level are averaged over about 0.1 eV.", "r²SCAN puts grey tin, the reference for Sn, about 0.1 eV per atom too far below white tin, the metal (against the real difference in Mehl et al., arXiv:2010.07168). So a metal's formation energy can be about 0.1 eV too high for each Sn atom, as our fit to measured intermetallics also finds, with a wide scatter. That changes its energy above the hull only where elemental Sn is a competing phase.", "r²SCAN can give a metal moments that are too large, or that the real one lacks, and can choose the wrong order."], "structure": {"cell": {"a": 4.149, "c": 6.783}, "sites": [["Mn", "2a", 0, 0, 0], ["Ni", "2c", 0, 0.5, 0.25], ["Rh", "2d", 0, 0.5, 0.75], ["Sn", "2b", 0, 0, 0.5]], "relaxed_in": "r²SCAN", "before_relaxation": {"source": "a calculated one from the Alexandria database", "space_group": "I-4m2", "cell": {"a": 4.053, "c": 7.203}, "sites": [["Mn", "2a", 0, 0, 0], ["Ni", "2c", 0, 0.5, 0.25], ["Rh", "2d", 0, 0.5, 0.75], ["Sn", "2b", 0, 0, 0.5]]}}, "values": {"formation_energy_eV_per_atom": -0.389, "energy_above_hull_meV_per_atom": 37, "cohesive_energy_eV_per_atom": 4.53, "band_gap_eV": 0.0, "states_at_fermi_level_per_eV_per_atom": 0.36, "unenhanced_sommerfeld_coefficient_mJ_per_K2_per_mol_of_atoms": 0.86, "density_g_per_cm3": 9.54, "volume_Å3_per_atom": 14.59, "magnetic_order": "ferromagnetic", "kind_of_order_is_decided_in_this_method": true, "net_moment_μB_per_formula_unit": 4.79, "formation_energy_with_spin_orbit_eV_per_atom": -0.386, "band_gap_with_spin_orbit_eV": 0.0, "states_at_fermi_level_with_spin_orbit_per_eV_per_atom": 0.37, "dimensions_of_bonding": 3, "is_polar": false, "nearest_neighbours_Å": {"Mn–Ni": 2.68, "Mn–Rh": 2.68, "Ni–Sn": 2.68}, "neighbours": {"Mn": "4 Ni at 2.68 Å, 4 Rh at 2.68 Å and 4 Sn at 2.93 Å [cuboctahedron]", "Ni": "4 Mn at 2.68 Å, 4 Sn at 2.68 Å and 4 Rh at 2.93 Å [cuboctahedron]", "Rh": "4 Mn at 2.68 Å, 4 Sn at 2.68 Å and 4 Ni at 2.93 Å [cuboctahedron]", "Sn": "4 Ni at 2.68 Å, 4 Rh at 2.68 Å and 4 Mn at 2.93 Å [cuboctahedron]"}, "lowest_mixture_of_other_formulas": [{"formula": "Rh2MnSn", "space_group": "Fm-3m", "share_of_atoms": 0.462, "formation_energy_eV_per_atom": -0.597, "structure_is_from": "the Materials Project"}, {"formula": "MnNi", "space_group": "Pm-3m", "share_of_atoms": 0.269, "formation_energy_eV_per_atom": -0.292, "structure_is_from": "the Materials Project"}, {"formula": "Ni6Sn5", "space_group": "C2/c", "share_of_atoms": 0.211, "formation_energy_eV_per_atom": -0.226, "structure_is_from": "our own calculations"}, {"formula": "RhSn2", "space_group": "Fm-3m", "share_of_atoms": 0.058, "formation_energy_eV_per_atom": -0.407, "structure_is_by_analogy": true}], "energy_above_that_mixture_meV_per_atom": 37}, "measured": ["Measured on RhNiMnSn (L2_1 Heusler, Fm-3m): saturation moment per atom 1.01 μB."], "notes_on_the_results": {"notes": ["The formation energy is relative to antiferromagnetic δ-Mn (lower in r²SCAN than its usual form), ferromagnetic fcc Ni, fcc Rh and grey Sn.", "Another structure of this formula, one from the Materials Project in space group F-43m, lies 16 meV per atom above the crystal."]}, "run_times": {"relaxation_and_ground_state": ["The learned potential PET-OMat, first guess at the structure, which DFT may not use (4 atoms): 9 s on 4 vCPUs (Intel Xeon).", "r²SCAN single point, 9 runs (spin-polarised): from 10 s (4 atoms, 144 k-points) to 69 s (16 atoms, 200 k-points, light settings) on 4 vCPUs, summing to 3.5 min.", "r²SCAN single point, 4 runs (spin-polarised): from 21 s (8 atoms, 800 k-points) to 32 s (16 atoms, 392 k-points) on 16 vCPUs, summing to 1.8 min.", "r²SCAN relaxation (4 atoms, 9×9×9 k-mesh, spin-polarised, 6 steps): 23 s on 4 vCPUs (Intel Xeon).", "r²SCAN relaxation, 4 runs (spin-polarised): from 18 s (8 atoms, 375 k-points, 5 steps) to 56 s (16 atoms, 243 k-points, 6 steps) on 16 vCPUs (AMD EPYC), summing to 1.9 min.", "r²SCAN single point with band energies (4 atoms, 3,888 k-points, bands at 301 k-points, spin-polarised): 16 s on 16 vCPUs (AMD EPYC).", "r²SCAN single point with density of states (4 atoms, 14×14×14 k-mesh, spin-polarised): 14 s on 16 vCPUs (AMD EPYC).", "r²SCAN+SOC single point with density of states (4 atoms, 14×14×14 k-mesh): 47 s on 16 vCPUs (Intel Xeon).", "Together these used 96 vCPU-minutes."]}}